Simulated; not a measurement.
{"formula": "CaB3O5(OH)", "space_group": "Pna2_1", "property": "relaxed structure and formation energy", "method": {"name": "r²SCAN", "program": "dft", "known_error": "On oxides and halides in our tests, it missed measured formation enthalpies by 0.07 eV per atom and volumes by 1% on average. Its competing phases and elements may have used any of our builds. Put on one zero, their energies agreed within 0.13 meV per atom in nine of ten, but about one magnetic run in fifty ended in another state."}, "notes": ["A learned potential took the relaxation's first steps, and DFT finished it. No distortion of lower symmetry was looked for, except any that an order of spins or orbitals brings, so the crystal may be unstable against one.", "The hull is built from a list of measured and predicted phases of these elements, in the same method. Most of those were relaxed by a learned potential and then loosely by DFT, which in a few left the potential's cell as it was.", "A label such as B1 counts that element's sites, in the structure's order.", "The formation energy is relative to fcc Ca, H₂ molecules, α-rhombohedral B and O₂ molecules.", "Our list of phases has no other structure of this formula, so none was compared.", "The gap in r²SCAN is typically 20 to 30% too narrow, by our tests."], "values": {"formation_energy_eV_per_atom": -2.617, "energy_above_hull_meV_per_atom": 0, "cohesive_energy_eV_per_atom": 6.26, "band_gap_eV": 6.29, "gap_is_direct": false, "least_direct_gap_eV": 6.34, "density_g_per_cm3": 2.74, "volume_Å3_per_atom": 9.34, "magnetic_order": "none", "dimensions_of_bonding": 3, "is_polar": true, "nearest_neighbours_Å": {"H–O": 0.97, "B–O": 1.37, "Ca–O": 2.33}, "neighbours": {"Ca": "9 O at 2.33 to 3.06 Å [2 more O at 3.51 to 3.56 Å]", "H": "1 O at 0.97 Å, facing 1 O at 1.98 Å (O–H···O 161°)", "B1 and B2": "4 O at 1.45 to 1.51 Å", "B3": "3 O at 1.37 Å", "O1": "1 H at 0.97 Å, 1 B at 1.49 Å and 2 Ca at 2.39 and 2.72 Å", "O2, O3, O4 and O6": "2 B at 1.37 to 1.51 Å (117 to 131° apart) and 1 Ca at 2.33 to 2.48 Å", "O5": "2 B at 1.37 and 1.47 Å (132° apart) and 2 Ca at 2.48 and 3.04 Å"}, "shortest_distances_of_other_pairs_Å": {"Ca–B": 2.88}, "lowest_mixture_of_other_formulas": [{"formula": "Ca2B6O11", "space_group": "P2_1/c", "share_of_atoms": 0.576, "formation_energy_eV_per_atom": -2.857, "structure_is_from": "the Materials Project"}, {"formula": "CaB3O4(OH)3", "space_group": "P2_1/c", "share_of_atoms": 0.424, "formation_energy_eV_per_atom": -2.289, "structure_is_from": "the Materials Project"}], "energy_above_that_mixture_meV_per_atom": -1}, "measured": ["Measured on CaB3O5(OH) (fabianite, P21/c): density 2.783 g/cm³.", "Measured on CaB3O5(OH) (fabianite, P21/c): density 2.77 g/cm³.", "Measured on CaB3O5(OH) (fabianite, P21/c): density 2.788 g/cm³ (X-ray density, X-ray diffraction)."], "structure": {"cell": {"a": 13.479, "b": 6.949, "c": 4.387}, "sites": [["Ca", "4a", 0.0949, 0.205, 0], ["H", "4a", 0.0462, 0.483, 0.4731], ["B", "4a", 0.0716, 0.7128, 0.0333], ["B", "4a", 0.1439, 0.8444, 0.5529], ["B", "4a", 0.2309, 0.5946, 0.8373], ["O", "4a", 0.0319, 0.3463, 0.4561], ["O", "4a", 0.0699, 0.7551, 0.3569], ["O", "4a", 0.0966, 0.8801, 0.848], ["O", "4a", 0.1429, 0.5497, 0.9753], ["O", "4a", 0.1774, 0.0278, 0.4202], ["O", "4a", 0.2325, 0.7216, 0.5982]], "relaxed_in": "r²SCAN", "before_relaxation": {"source": "a calculated one from the Materials Project", "space_group": "Pna2_1", "cell": {"a": 13.614, "b": 7.055, "c": 4.437}, "sites": [["Ca", "4a", 0.0941, 0.2027, 0], ["H", "4a", 0.0464, 0.4748, 0.4779], ["B", "4a", 0.0724, 0.7166, 0.0324], ["B", "4a", 0.1455, 0.8448, 0.5519], ["B", "4a", 0.2301, 0.5949, 0.8381], ["O", "4a", 0.0317, 0.3395, 0.4566], ["O", "4a", 0.071, 0.7582, 0.3551], ["O", "4a", 0.0978, 0.8814, 0.8456], ["O", "4a", 0.142, 0.5521, 0.9753], ["O", "4a", 0.179, 0.0258, 0.4192], ["O", "4a", 0.2333, 0.7218, 0.6011]]}}, "notes_on_the_results": {"notes": ["Through its 9 O, Ca shares edges with 2 Ca and 5 B, and corners with 2 Ca and 6 B. Through its 4 O, B1 shares edges with 2 Ca, and corners with 2 Ca and 3 B (B–O–B 117 to 131°). Through its 4 O, B2 shares edges with 2 Ca, and corners with 2 Ca and 4 B (B–O–B 117 to 132°). Through its 3 O, B3 shares an edge with 1 Ca, and corners with 2 Ca and 3 B (B–O–B 117 to 132°).", "The relaxed crystal is itself among the listed phases, one from the Materials Project, and the Materials Project or the COD lists a sample in its space group.", "No moments survive from a start with parallel spins.", "The band gap is indirect, from a point near k = (0.44, 0.5, 0.1) to Γ. The least direct gap lies at Γ. Here k is in the reciprocal axes of the conventional cell."]}, "run_times": {"relaxation_and_ground_state": ["The learned potential PET-MAD, first guess at the structure, which DFT may not use (44 atoms): 17 s on 4 vCPUs (Intel Xeon).", "r²SCAN single point, 2 runs (44 atoms): 47 s (24 k-points, spin-polarised) and 54 s (96 k-points) on 4 vCPUs (Intel Xeon 6975P-C).", "r²SCAN relaxation (44 atoms, 24 k-points, 6 steps): 94 s on 4 vCPUs (Intel Xeon Platinum 8175M).", "r²SCAN single point with band energies (44 atoms, 24 k-points, bands at 73 k-points): 29 s on 16 vCPUs (AMD EPYC).", "r²SCAN single point with band energies (44 atoms, 24 k-points, bands at 17 k-points): 44 s on 4 vCPUs (AMD EPYC 9R45).", "Together these used 25 vCPU-minutes."]}}